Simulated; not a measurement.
{"formula": "Hf3Zr4TiN8", "space_group": "R-3m", "property": "orbital make-up of the electronic states", "method": {"name": "r²SCAN, with Löwdin's projections of the states", "program": "our DFT code", "known_error": "In our tests on 61 crystals, our DFT code and VASP agreed within 0.05 eV on a centre and 1 point on a share nine times in ten, but another choice of orbitals often changes a share by 10 to 60% of itself, and typically moves a centre by 0.1 eV, or by 0.3 for an early metal's d and 0.7 for a metal's p."}, "notes": ["Our DFT code projects the states on free atoms' orbitals, made orthogonal by Löwdin's method, and our own script averages over energy, so counts and shares are approximate.", "A shell's centre is the mean energy of the middle 80% of its filled states, over all its element's atoms, and its marks are the means around their 10% and 90% points. Its count includes its share of the bonds, so a formally empty shell has one too.", "What a shell has below the lowest energy that is counted, as in the 2s bands of N, O and F, is left out, so its count can be short.", "Energies are from the Fermi level, and states are counted down to −12 eV. A shell may have gaps between its marks, so its centre is a mean and needn't be a level. Weight in a distant band can pull a mark far out, and the centre too.", "Densities of states are of both spins, and are converged to about 5%, except beside narrow peaks and in dips. Those at the Fermi level are averaged over about 0.1 eV, so beside a steep edge they take in its tail.", "The rest of the states lies in shells that aren't named, such as most elements' outer s, or in no orbital, as between the atoms. Most metals' empty p shells aren't projected on, so their neighbours' counts and shares take in part of that weight.", "These states are calculated without spin–orbit coupling, which would split Hf 5d."], "values": {"filled_shells": {"Hf 5d": {"electrons_per_atom": 2.3, "centre_eV": -4.93, "lower_mark_eV": -7.2, "upper_mark_eV": -0.8}, "Zr 4d": {"electrons_per_atom": 2.5, "centre_eV": -4.22, "lower_mark_eV": -7.0, "upper_mark_eV": -0.5}, "Ti 3d": {"electrons_per_atom": 2.5, "centre_eV": -3.44, "lower_mark_eV": -6.3, "upper_mark_eV": -0.3}, "N 2p": {"electrons_per_atom": 4.2, "centre_eV": -5.52, "lower_mark_eV": -7.1, "upper_mark_eV": -3.8}}, "states_at_the_fermi_level_per_eV_per_atom": 0.34, "mean_states_per_eV_per_atom_in_ranges_from_the_fermi_level": {"−1.5 to 0 eV": 0.24, "−0.3 to 0 eV": 0.31, "0 to 0.3 eV": 0.36, "0 to 1.5 eV": 0.42}, "shares_at_the_fermi_level_percent": {"Zr 4d": 41, "Ti 3d": 21, "Hf 5d": 19, "N 2p": 16, "the rest": 3}, "states_at_the_fermi_level_per_eV_per_atom_of_its_element": {"Hf 5d": 0.34, "Zr 4d": 0.57, "Ti 3d": 1.15, "N 2p": 0.11}}, "structure": {"cell": {"a": 6.39, "c": 15.741}, "sites": [["Hf", "9d", 0.5, 0, 0.5], ["Zr", "3a", 0, 0, 0], ["Zr", "9e", 0.5, 0, 0], ["Ti", "3b", 0, 0, 0.5], ["N", "6c", 0, 0, 0.2466], ["N", "18h", 0.1653, 0.8347, 0.5794]], "relaxed_in": "r²SCAN", "starting_structure": "a calculated one from the Alexandria database"}, "ground_state": {"method": "r²SCAN", "program": "our DFT code", "energy_above_hull_meV_per_atom": 56, "magnetic_order": "none"}, "notes_on_the_results": {"notes": ["Within 1.5 eV of the Fermi level the density of states, per eV and atom and averaged over about 0.1 eV, is highest (0.55) at the upper end of that range. Within 1.5 eV of the Fermi level it is lowest (0.15) at the lower end of that range."]}, "run_times": {"this_property": ["Our DFT code, r²SCAN single point with density of states (16 atoms, 7×7×7 k-mesh, 13×13×13 k-mesh for the density of states): 29 s on 16 vCPUs (AMD EPYC)."]}}